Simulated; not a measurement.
{"formula": "Fr2MnBr4", "space_group": "P2_1/m", "property": "Bader charges", "method": {"name": "r²SCAN+U+rVV10 (U = 1.7 eV on Mn), with Bader's analysis of the density", "program": "our DFT code", "known_error": "In our tests on over 100 crystals, our DFT code's and VASP's mean charges of an element differed by 0.01 e in the median, and by about 0.3 e at most, in perchlorates, where our DFT code's match a calculation with all the electrons."}, "notes": ["A Bader charge is not an oxidation state: in a salt it's usually smaller, and in an alloy it also counts how the atoms share the space.", "Our own script averages the atoms' charges, and gives any maximum of the density on a bond between two like atoms of a non-metal or metalloid to those atoms.", "The values leave out spin–orbit coupling.", "The remaining notes are on the crystal's structure and ground state.", "Nearly all the compounds of Fr from which the hull is built are copies of like elements' compounds, so a missing competing phase is likelier than usual.", "In our tests on five chlorides and bromides, the gap in r²SCAN with a U was up to 1.5 eV too narrow.", "r²SCAN+U+rVV10 can choose the wrong magnetic order, or give one to a crystal that really has none."], "caution": "The crystal's structure or ground state is in some doubt; see the notes after the results.", "structure": {"cell": {"a": 7.316, "b": 7.673, "c": 10.52, "beta": 110.83}, "sites": [["Fr", "2e", 0.1531, 0.25, 0.3955], ["Fr", "2e", 0.3051, 0.25, 0.9725], ["Mn", "2e", 0.6688, 0.25, 0.7669], ["Br", "2e", 0.8368, 0.25, 0.0247], ["Br", "2e", 0.9082, 0.25, 0.648], ["Br", "4f", 0.4492, 0.509, 0.7058]], "relaxed_in": "r²SCAN+U+rVV10 (U = 1.7 eV on Mn)", "starting_structure": "a guess, made by putting other elements into another crystal's structure, with its cell estimated from like compounds, by learned potentials and a fit to DFT's volumes"}, "values": {"mean_charges_e": {"Fr": 0.86, "Mn": 1.27, "Br": -0.75}, "mean_basin_volumes_Å3": {"Fr": 44.2, "Mn": 14.8, "Br": 43.2}}, "ground_state": {"method": "r²SCAN+U+rVV10", "program": "our DFT code", "energy_above_hull_meV_per_atom": 29, "magnetic_order": "antiferromagnetic", "kind_of_order_is_decided_in_this_method": false}, "notes_on_the_results": {"notes": ["The remaining notes are on the crystal's structure and ground state.", "Another structure of this formula, one built by analogy in space group I4/mmm, lies 13 meV per atom below the crystal.", "The magnetic order is undecided, since the lowest states are too close to rank with confidence.", "The gap depends on the order: in r²SCAN+U+rVV10 and on the same k-points, another state, with a net moment of 5.0 μB per formula unit, has a gap that is 0.36 eV narrower."]}, "run_times": {"this_property": ["Our DFT code, r²SCAN+U+rVV10 single point with Bader charges (28 atoms, 40 k-points, spin-polarised): 90 s on 16 vCPUs (Intel Xeon)."]}}